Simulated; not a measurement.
{"formula": "Y2MgIr3Ge4", "space_group": "P-4m2", "property": "plasma frequency and Fermi velocity", "method": {"name": "r²SCAN", "program": "The DFT code and BoltzTraP2 26.3.1", "known_error": "In our tests on 28 metals, its plasma frequencies missed the measured ones by 13% in the median and were mostly too high, most of all in the magnets Fe and FeSn, at 1.7 and 2.6 times the measured."}, "notes": ["BoltzTraP2 interpolated the bands from 276 irreducible k-points. The sums over the Fermi surface are at 300 K, without spin–orbit coupling. The plasma frequency is Drude's, unscreened. All electrons are taken to have one mean free path λ, which isn't calculated. Correlations that make electrons heavier are left out."], "values": {"plasma_frequency_eV": 4.24, "rms_fermi_velocity_1e5_m_per_s": 5.35, "resistivity_times_mean_free_path_1e-16_ohm_m2": 15.3, "lowest_plasma_frequency_eV": 2.49, "highest_plasma_frequency_eV": 4.89, "resistivity_times_mean_free_path_along_best_axis_1e-16_ohm_m2": 11.7, "resistivity_times_mean_free_path_along_worst_axis_1e-16_ohm_m2": 39.8}, "structure": {"cell": {"a": 4.185, "c": 10.461}, "sites": [["Y", "2g", 0, 0.5, 0.2614], ["Mg", "1a", 0, 0, 0], ["Ir", "1b", 0.5, 0.5, 0], ["Ir", "2g", 0, 0.5, 0.624], ["Ge", "1c", 0.5, 0.5, 0.5], ["Ge", "1d", 0, 0, 0.5], ["Ge", "2g", 0, 0.5, 0.8543]], "relaxed_in": "r²SCAN", "starting_structure": "a calculated one from the Alexandria database"}, "ground_state": {"method": "r²SCAN", "program": "dft", "energy_above_hull_meV_per_atom": 91, "magnetic_order": "none"}, "notes_on_the_results": {"notes": ["The plasma frequency is 4.89 eV in the ab plane and 2.49 along c, with a root mean square of 4.24. On their own k-mesh, these sums have 0.44 states per eV and atom at the Fermi level.", "The resistivity times λ is 11.7 × 10⁻¹⁶ Ω m² in the ab plane and 39.8 along c, with a harmonic mean of 15.3."]}, "run_times": {"this_property": ["r²SCAN single point with band energies (10 atoms, 256 k-points, bands at 50 k-points): 48 s on 4 vCPUs (Intel Xeon).", "r²SCAN single point with band energies, 4 runs (10 atoms, 256 k-points): from 9 s (bands at 126 k-points) to 24 s (bands at 276 k-points) on 16 vCPUs, summing to 72 s.", "BoltzTraP2, band interpolation and Boltzmann transport, 3 runs (10 atoms, 7 bands): from 6 s (50 irreducible k-points) to 7 s (276 irreducible k-points) on 4 vCPUs (AMD EPYC), summing to 20 s.", "Together these used 24 vCPU-minutes."]}}